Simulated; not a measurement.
{"formula": "AsSeI", "space_group": "P2_1/c", "property": "the gap's shift by zero-point motion and by warming, and its slope", "method": {"name": "the gap with temperature, starting from the crystal as relaxed in r²SCAN+rVV10", "program": "VASP 6.6.1; our DFT code; the learned potential PET-OMAD; the learned potential PET-MAD", "settings": {"functional": "r2SCAN"}, "run_in": "r²SCAN", "in_general": "Second-order perturbation theory (Allen, Heine and Cardona, non-adiabatic) shifts the ground state's band edges by PBEsol's or r²SCAN's harmonic phonons, corrected for long polar waves. Thermal expansion comes from a learned potential, which relaxes the crystal itself, and its effect from the ground state's method. Anharmonicity, spin–orbit coupling and excitons are omitted. PBE's zero-point shifts mostly lie within 25% of measured ones (Miglio and others, 2020), and slopes are usually too gentle. A run that names no functional takes r²SCAN where the tool allows that for the crystal, and otherwise PBEsol. In our tests on 15 crystals, r²SCAN's zero-point shifts were 40% over measured ones at the median. PBEsol's shifts are ABINIT's or Quantum ESPRESSO 7.5's, with our own pseudopotentials. r²SCAN's are VASP's, from displaced supercells. Our scripts join the sums and work out α, the expansion, supercells' force constants and, outside ABINIT, the longest waves."}, "caution": "Some of these results are doubtful; see the notes after them.", "values": {"zero-point_shift_of_the_gap_with_r²SCAN's_phonons_in_meV": null, "shift_of_the_gap_at_300_K_from_the_static_crystal's_with_r²SCAN's_phonons_in_meV": null, "change_of_the_gap_with_temperature_near_300_K_with_r²SCAN's_phonons_in_meV/K": null, "change_of_the_gap_with_temperature_near_300_K_at_a_fixed_lattice_with_r²SCAN's_phonons_in_meV/K": null, "zero-point_shift_of_the_gap_at_a_fixed_lattice_with_r²SCAN's_phonons_in_meV": null, "shift_of_the_gap_at_300_K_at_a_fixed_lattice_with_r²SCAN's_phonons_in_meV": null, "band_gap_at_300_K_with_r²SCAN's_phonons_in_eV": null, "Fröhlich_coupling_α_of_the_more_strongly_coupled_carrier_with_r²SCAN's_phonons": null}, "structure": {"cell": {"a": 8.903, "b": 4.097, "c": 13.001, "beta": 130.51}, "sites": [["As", "4e", 0.2207, 0.1269, 0.3616], ["Se", "4e", 0.0882, 0.5458, 0.1853], ["I", "4e", 0.3587, -0.0036, 0.0808]], "relaxed_in": "r²SCAN+rVV10", "starting_structure": "a measured one from the Crystallography Open Database"}, "notes_on_the_results": {"notes": ["The gap with temperature, by the non-adiabatic theory of Allen, Heine and Cardona in VASP, with r²SCAN's electrons and harmonic phonons in the ground state's own cell: not settled. In r²SCAN a phonon branch is imaginary or nearly so between the wave vectors that were calculated. Either the crystal is close to a distortion or the interpolation fails, and harmonic averages can't be trusted. What was calculated follows, but may be far off, and counts as no value. Between the ground state's band edges this calculation has a gap of 1.60 eV.", "At a fixed lattice, zero-point motion moves the valence edge (at Γ) by +51 meV and the conduction edge (at the zone-boundary point k = (0.5, 0, 0)) by −54, and so the gap by −105. At 300 K these are +140, −177 and −317 meV.", "For comparison, the long-range field of polar phonons alone would bind a hole by 47 meV (α = 2.8, with ⟨√m⟩² = 3.5 electron masses), and an electron by 19 meV (α = 1.1, with ⟨√m⟩² = 0.55 electron masses). That is Fröhlich's αħω, with ε∞ = 8.8, ε₀ = 17.9 and a mean polar phonon of 17 meV. The Born charges and ε∞ are by perturbation theory in our DFT code, with r²SCAN.", "The phonons' mean energy is 15 meV. The atoms' root mean square displacements along one axis at 0 and 300 K are, in pm: As 4.9 and 15.0; Se 4.8 and 14.7; I 4.8 and 15.8.", "The crystal distorts, or has imaginary modes at rest or under a slight strain, in the learned potential PET-OMAD, which relaxes the structure in place of DFT. The thermal expansion is left out, since in the learned potential PET-MAD, which relaxes the structure in place of DFT, some modes change so steeply with strain that the approximation fails by 300 K, as it does near a soft mode or in a very anharmonic crystal. Taken at face value it gives a mean linear coefficient of 57.0 × 10⁻⁶/K.", "Without the expansion there are no totals. At a fixed lattice, the gap changes by −0.891 meV/K near 300 K. None of these shifts is settled.", "The phonons were calculated in one supercell, of 48 atoms and with one wave vector for its electrons, and interpolated to a mesh of 8×18×8, with a correction for longer polar waves. Halving that mesh moves the shifts at 0 and 300 K by 14 and 3 meV, and the slope by 0.07 meV/K. The sum's broadening, of 20 meV, makes the polar phonons' part of the slope a tenth or two too steep. Some phonons come out imaginary or next to zero from the interpolation, and the imaginary ones are left out. Spin–orbit coupling is left out, which with I can change an edge and its shift.", "A second run, in a supercell of 144 atoms, didn't finish."]}, "run_times": {"this_calculation": ["Our DFT code, r²SCAN single point (12 atoms, 40 k-points): 18 s on 4 vCPUs (Intel Xeon).", "Our DFT code, r²SCAN DFPT permittivity and Born charges with their ground state (12 atoms, 40 k-points, 432-point k-mesh for the field's response in a reduced basis): 12 min on 16 vCPUs (Intel Xeon).", "The learned potential PET-OMAD, relaxation and elastic constants (12 atoms): 18 s on 4 vCPUs (AMD EPYC).", "The learned potential PET-MAD, relaxation, and quasi-harmonic phonons in supercells (12-atom unit cell): 3.0 min on 4 vCPUs (AMD EPYC)."]}}